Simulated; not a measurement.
{"formula": "Y2Pd5Pt", "space_group": "Pbam", "property": "plasma frequency and Fermi velocity", "method": {"name": "r²SCAN", "program": "The DFT code and BoltzTraP2 26.3.1", "known_error": "In our tests on 28 metals, its plasma frequencies missed the measured ones by 13% in the median and were mostly too high, most of all in the magnets Fe and FeSn, at 1.7 and 2.6 times the measured."}, "notes": ["BoltzTraP2 interpolated the bands from 6182 irreducible k-points. The sums over the Fermi surface are at 300 K, without spin–orbit coupling. The plasma frequency is Drude's, unscreened. All electrons are taken to have one mean free path λ, which isn't calculated. Correlations that make electrons heavier are left out."], "values": {"plasma_frequency_eV": 4.41, "rms_fermi_velocity_1e5_m_per_s": 4.99, "resistivity_times_mean_free_path_1e-16_ohm_m2": 15.2, "lowest_plasma_frequency_eV": 4.17, "highest_plasma_frequency_eV": 4.57, "resistivity_times_mean_free_path_along_best_axis_1e-16_ohm_m2": 14.0, "resistivity_times_mean_free_path_along_worst_axis_1e-16_ohm_m2": 17.0}, "structure": {"cell": {"a": 5.791, "b": 11.587, "c": 4.097}, "sites": [["Y", "4g", 0.2506, 0.1246, 0], ["Pd", "2b", 0, 0, 0.5], ["Pd", "4g", 0.2499, 0.3748, 0], ["Pd", "4h", -0.0002, 0.7495, 0.5], ["Pt", "2d", 0, 0.5, 0.5]], "relaxed_in": "r²SCAN", "starting_structure": "a calculated one from the Alexandria database"}, "ground_state": {"method": "r²SCAN", "program": "dft", "energy_above_hull_meV_per_atom": 2, "magnetic_order": "none"}, "notes_on_the_results": {"notes": ["The plasma frequency is 4.57 eV along a, 4.48 along b and 4.17 along c, with a root mean square of 4.41. On their own k-mesh, these sums have 0.51 states per eV and atom at the Fermi level.", "The resistivity times λ is 14.0 × 10⁻¹⁶ Ω m² along a, 14.8 along b and 17.0 along c, with a harmonic mean of 15.2."]}, "run_times": {"this_property": ["r²SCAN single point with band energies, 24 runs (16 atoms, 180 k-points): from 15 s (bands at 56 k-points) to 66 s (bands at 320 k-points) on 16 vCPUs, summing to 16 min.", "BoltzTraP2, band interpolation and Boltzmann transport, 5 runs (16 atoms, 9 bands): from 5 s (56 irreducible k-points) to 27 s (2,280 irreducible k-points) on 4 vCPUs (Intel Xeon), summing to 50 s.", "BoltzTraP2, band interpolation and Boltzmann transport (16 atoms, 9 bands, 6,182 irreducible k-points): 2.0 min on 32 vCPUs (Intel Xeon).", "Together these used 5.5 vCPU-hours."]}}